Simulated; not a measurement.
{"formula": "VW3Cr2", "space_group": "P4/mmm", "property": "relaxed structure and formation energy", "method": {"name": "r²SCAN", "program": "dft", "known_error": "On alloys and other crystals with few anions or none in our tests, it missed measured formation enthalpies by 0.05 eV per atom and volumes by 1.5% on average. Its competing phases and elements may have used any of our builds. Put on one zero, their energies agreed within 0.13 meV per atom in nine of ten, but about one magnetic run in fifty ended in another state."}, "notes": ["A learned potential took the relaxation's first steps, and DFT finished it. No distortion of lower symmetry was looked for, except any that an order of spins or orbitals brings, so the crystal may be unstable against one.", "The values with spin–orbit coupling rest on a further run, with no atom moved. All the others leave it out.", "The hull is built from a list of measured and predicted phases of these elements, in the same method. Most of those were relaxed by a learned potential and then loosely by DFT, which in a few left the potential's cell as it was.", "In our tests the cohesive energies of 22 transition metals missed by 0.4 eV per atom on average, and a compound carries its elements' errors in proportion.", "The states at the Fermi level are averaged over about 0.1 eV.", "A label such as W1 counts that element's sites, in the structure's order.", "The formation energy is relative to bcc V, bcc W and antiferromagnetic bcc Cr.", "Our list of phases has no other structure of this formula, so none was compared.", "r²SCAN puts the magnetic metals Cr, Fe and Co too low in energy beside many of their compounds, so one that has been made can seem unstable, most of all where that element is among its competing phases. In our tests, the formation energies of CoSb, Co₂P, Zr₂Co, HfCo₂, FeGe, FeSi and Cr₃Si lay about 0.1 to 0.2 eV per atom above measured ones, but those of Pt's alloys with Cr or Fe (CrPt₃, FePt, FePt₃ and Fe₃Pt) lay about as far below."], "structure": {"cell": {"a": 3.027, "c": 9.11}, "sites": [["V", "1a", 0, 0, 0], ["W", "1d", 0.5, 0.5, 0.5], ["W", "2h", 0.5, 0.5, 0.1707], ["Cr", "2g", 0, 0, 0.3351]], "relaxed_in": "r²SCAN", "before_relaxation": {"source": "a calculated one from the Alexandria database", "space_group": "P4/mmm", "cell": {"a": 3.045, "c": 9.162}, "sites": [["V", "1a", 0, 0, 0], ["W", "1d", 0.5, 0.5, 0.5], ["W", "2h", 0.5, 0.5, 0.1703], ["Cr", "2g", 0, 0, 0.3351]]}}, "values": {"formation_energy_eV_per_atom": 0.058, "energy_above_hull_meV_per_atom": 119, "cohesive_energy_eV_per_atom": 5.87, "band_gap_eV": 0.0, "states_at_fermi_level_per_eV_per_atom": 0.53, "unenhanced_sommerfeld_coefficient_mJ_per_K2_per_mol_of_atoms": 1.25, "density_g_per_cm3": 14.05, "volume_Å3_per_atom": 13.91, "magnetic_order": "none", "formation_energy_with_spin_orbit_eV_per_atom": 0.066, "band_gap_with_spin_orbit_eV": 0.0, "states_at_fermi_level_with_spin_orbit_per_eV_per_atom": 0.51, "dimensions_of_bonding": 3, "is_polar": false, "nearest_neighbours_Å": {"W–Cr": 2.61, "V–W": 2.65}, "neighbours": {"V": "8 W at 2.65 Å, 4 V at 3.03 Å and 2 Cr at 3.05 Å", "W1": "8 Cr at 2.62 Å and 6 W (2 at 3.00 and 4 at 3.03 Å)", "W2": "4 Cr at 2.61 Å, 4 V at 2.65 Å and 6 W (1 at 3.00, 4 at 3.03 and 1 at 3.11 Å)", "Cr": "8 W (4 at 2.61 and 4 at 2.62 Å), 5 Cr (1 at 3.01 and 4 at 3.03 Å) and 1 V at 3.05 Å"}, "lowest_mixture_of_other_formulas": [{"formula": "VW3", "space_group": "Fm-3m", "share_of_atoms": 0.667, "formation_energy_eV_per_atom": -0.092, "structure_is_from": "the Materials Project"}, {"formula": "Cr", "share_of_atoms": 0.333}], "energy_above_that_mixture_meV_per_atom": 119}, "notes_on_the_results": {"notes": ["No lower state came from starting with parallel or opposed spins."]}, "run_times": {"relaxation_and_ground_state": ["The learned potential PET-OMat, first guess at the structure, which DFT may not use (6 atoms): 9 s on 4 vCPUs (AMD EPYC).", "r²SCAN single point, 24 runs: from 5 s (6 atoms, 384 k-points, light settings) to 29 s (12 atoms, 200 k-points, spin-polarised, light settings) on 4 vCPUs (AMD EPYC), summing to 6.6 min.", "r²SCAN relaxation (6 atoms, 432 k-points, 4 steps): 12 s on 4 vCPUs (AMD EPYC).", "r²SCAN relaxation, 4 runs (spin-polarised, 8 steps): from 15 s (6 atoms, 392 k-points) to 34 s (12 atoms, 196 k-points) on 16 vCPUs (AMD EPYC), summing to 97 s.", "r²SCAN single point, 7 runs (spin-polarised, light settings): from 23 s (6 atoms, 324 k-points) to 53 s (12 atoms, 192 k-points) on 4 vCPUs (AMD EPYC), summing to 4.4 min.", "r²SCAN single point with band energies (6 atoms, 486 k-points, bands at 234 k-points): 15 s on 4 vCPUs (AMD EPYC).", "r²SCAN single point with density of states (6 atoms, 200 k-points, 1,600-point k-mesh for the density of states): 10 s on 4 vCPUs (AMD EPYC).", "r²SCAN+SOC single point with density of states (6 atoms, 200 k-points, 1,600-point k-mesh for the density of states): 14 s on 16 vCPUs (AMD EPYC).", "Together these used 77 vCPU-minutes."]}}